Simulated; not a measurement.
{"formula": "CoNi", "space_group": "P4/mmm", "property": "shifts of the vibrations at Γ with pressure", "method": {"name": "harmonic modes at Γ, from force constants by displacements in r²SCAN, in cells with 2% less and more volume, with the shape and atoms relaxed, in the same magnetic order", "program": "The DFT code, with our own scripts for the modes and their slopes", "known_error": "In our only test on a metal, Sb, the slope was nearly twice the measured one, while in 14 insulators without moments, half of 62 measured slopes, all under 10 cm⁻¹ per GPa, were met within 0.4."}, "notes": ["A Grüneisen parameter is −d ln ν/d ln V, and a slope is that times the frequency over the bulk modulus, both at zero pressure and 0 K.", "In our tests on 20 non-magnetic metals in r²SCAN, 1.5 times the k-points along each axis changed the highest line's Grüneisen parameter by 3% or less in 18, and by 10 and 14% in the other two.", "In our tests, two codes' Grüneisen parameters differed by up to 0.15 for lines above 170 cm⁻¹, and mostly by up to 0.4 for those from 90 to 150, and none under 90 was compared.", "The k-points can move a metal's low modes far: in our tests a denser mesh raised one by half in one metal, and made a large imaginary one real in another.", "The remaining notes are on the crystal's structure and ground state.", "r²SCAN puts the magnetic metals Cr, Fe and Co too low in energy beside many of their compounds, so one that has been made can seem unstable, most of all where that element is among its competing phases.", "r²SCAN can give a metal moments that are too large, or that the real one lacks, and can choose the wrong order."], "caution": "Some of these results are doubtful; see the notes after them.", "structure": {"cell": {"a": 2.43, "c": 3.602}, "sites": [["Co", "1a", 0, 0, 0], ["Ni", "1d", 0.5, 0.5, 0.5]], "relaxed_in": "r²SCAN", "starting_structure": "a calculated one from the Alexandria database"}, "values": {"highest_mode_slope_cm-1_per_GPa": 2.7, "highest_mode_gruneisen_parameter": 2.2, "least_gruneisen_parameter_of_modes_from_50_cm-1": 2.09, "modes": [{"frequency_cm-1": 193, "symmetry": "Eu", "allowed_in": "infrared", "gruneisen_parameter": 2.09, "slope_cm-1_per_GPa": 1.8, "kinetic_energy_and_motion": "Ni 50%, Co 50%"}, {"frequency_cm-1": 276, "symmetry": "A2u", "allowed_in": "infrared", "gruneisen_parameter": 2.2, "slope_cm-1_per_GPa": 2.7, "kinetic_energy_and_motion": "Ni 50%, Co 50%"}], "bulk_modulus_GPa": 222, "percent_change_of_axes_for_1_percent_of_volume": {"a": 0.33, "c": 0.35}}, "ground_state": {"method": "r²SCAN", "program": "dft", "energy_above_hull_meV_per_atom": 12, "magnetic_order": "ferromagnetic"}, "notes_on_the_results": {"notes": ["If it's really a metal, free electrons largely hide the infrared lines.", "A separate calculation of its harmonic spectrum, by frozen waves, found no imaginary mode at its own wavevectors.", "The remaining notes are on the crystal's structure and ground state.", "The crystal lies 12 meV per atom above another structure of this formula, one from our own calculations in space group Pmma."]}, "run_times": {"this_property": ["r²SCAN relaxation in a fixed cell, 5 runs (2 atoms, 9,386 k-points, spin-polarised, 1 step): 8 to 13 s each on 16 vCPUs (AMD EPYC), summing to 53 s.", "r²SCAN finite-difference Γ-point phonons with their ground state, 3 runs (2 atoms, 9,386 k-points, spin-polarised): 35 to 73 s each on 16 vCPUs, summing to 2.9 min.", "Together these used 60 vCPU-minutes."]}}